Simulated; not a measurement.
{"formula": "Rb2CrBr2Cl2", "space_group": "Cmce", "property": "electric field gradients and quadrupole couplings", "method": {"name": "r²SCAN+U+rVV10 (U = 1 eV on Cr)", "program": "dft", "known_error": "In our tests on 74 crystals, none a known magnet or with a U, 83 quadrupole couplings lay typically 10% from the measured ones, but small ones can be far off, and in four salts with nearly degenerate d orbitals Fe's Mössbauer splittings were mostly 1.6 to 3 times too large."}, "notes": ["The gradients are for atoms at rest. Vzz is the tensor's principal value of largest size. A coupling is the size of eQVzz/h, for the isotope's tabulated quadrupole moment Q (Stone, IAEA, INDC(NDS)-0833, 2021).", "The gradients are those of the magnetic state, whose order, uneven filling of the orbitals or slight distortion can give a site a gradient or an asymmetry that the structure's symmetry forbids. Where it makes a site's atoms differ, the largest is given. An NQR line leaves out the hyperfine field of that order, which would split it.", "The remaining notes are on the crystal's structure and ground state.", "In our tests on five chlorides and bromides, the gap in r²SCAN with a U was up to 1.5 eV too narrow.", "r²SCAN+U+rVV10 can choose the wrong magnetic order, or give one to a crystal that really has none."], "caution": "The crystal's structure or ground state is in some doubt; see the notes after the results.", "structure": {"cell": {"a": 16.485, "b": 7.174, "c": 7.173}, "sites": [["Rb", "8d", 0.3647, 0, 0], ["Cr", "4a", 0, 0, 0], ["Br", "8d", 0.1582, 0, 0], ["Cl", "8f", 0, 0.2352, 0.2352]], "relaxed_in": "r²SCAN+U+rVV10 (U = 1 eV on Cr)", "starting_structure": "a calculated one from the Materials Project"}, "values": {"sites": {"Rb": {"Vzz_1e21_V_per_m2": 0.033, "asymmetry": 0.24, "isotope": "87Rb", "quadrupole_coupling_size_MHz": 0.106, "highest_NQR_line_MHz": 0.053}, "Cr": {"Vzz_1e21_V_per_m2": -5.08, "asymmetry": 0.21, "isotope": "53Cr", "quadrupole_coupling_size_MHz": 18.4, "highest_NQR_line_MHz": 9.28}, "Br": {"Vzz_1e21_V_per_m2": 15.2, "asymmetry": 0.13, "isotope": "79Br", "quadrupole_coupling_size_MHz": 114, "highest_NQR_line_MHz": 57.0}, "Cl": {"Vzz_1e21_V_per_m2": 10.4, "asymmetry": 0.18, "Vzz_axis": "towards a neighbouring Cr", "isotope": "35Cl", "quadrupole_coupling_size_MHz": 20.6, "highest_NQR_line_MHz": 10.3}}}, "ground_state": {"method": "r²SCAN+U+rVV10", "program": "dft", "energy_above_hull_meV_per_atom": 0, "magnetic_order": "ferromagnetic", "kind_of_order_is_decided_in_this_method": false}, "notes_on_the_results": {"notes": ["By Löwdin's projections, Cl's p orbital along the axis of Vzz holds 1.77 electrons, and the two across it 1.94 each on average. These counts move charge from anions to cations, so they compare only between sites with like neighbours, and to about 0.03 electron. In our tests an imbalance of under 0.2 electron followed the gradient poorly.", "The remaining notes are on the crystal's structure and ground state.", "An estimate puts this formula's other structure higher. It rests on a stored DFT result in the DFT code's r²SCAN+U, shifted by a fit to the scale of the DFT code's r²SCAN+U+rVV10. Only the shift depends on a structure that a learned potential relaxed.", "The magnetic order is undecided, since the lowest states are too close to rank with confidence.", "The gap depends on the order: in r²SCAN+U+rVV10 and on the same k-points, another state, with opposed spins and no net moment, has a gap that is 0.07 eV wider.", "The electrons with a U may settle in several states, and this is the lowest that a search found in this cell."]}, "run_times": {"this_property": ["r²SCAN+U+rVV10 single point with electric field gradients (14 atoms, 120 k-points, spin-polarised): 13 s on 16 vCPUs (AMD EPYC).", "r²SCAN+U+rVV10 single point (14 atoms, 120 k-points, spin-polarised): 22 s on 16 vCPUs (Intel Xeon).", "Together these used 9.3 vCPU-minutes."]}}